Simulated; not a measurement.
{"formula": "CsHgBr3", "space_group": "C2/c", "property": "spin–orbit splittings at the band edges", "method": {"name": "r²SCAN with spin–orbit coupling", "program": "dft", "known_error": "In our tests on 11 semiconductors with no atom heavier than tellurium, r²SCAN's split-off energies were typically 5% under the measured ones (in Carrier and Wei, arXiv:cond-mat/0403409), while its gaps are usually too narrow, and its spin splittings have had only one test against measurement (Sakano et al., arXiv:1205.3005)."}, "notes": ["The bands, and so the gap, were made self-consistent with spin–orbit coupling, with no atom moved.", "The crystal has an inversion, which with time reversal keeps every level twofold, so no band's spins are split.", "Coordinates of k are in the reciprocal axes of the conventional cell.", "The remaining notes are on the crystal's structure and ground state.", "The gap of a halide in r²SCAN+rVV10 is typically 25 to 35% too narrow, by our tests."], "structure": {"cell": {"a": 23.465, "b": 7.893, "c": 14.179, "beta": 124.77}, "sites": [["Cs", "4c", 0.25, 0.25, 0], ["Cs", "8f", 0.0898, 0.2244, 0.187], ["Hg", "4e", 0, 0.7445, 0.25], ["Hg", "8f", 0.1636, 0.2421, 0.5799], ["Br", "4d", 0.25, 0.25, 0.5], ["Br", "8f", 0.0762, 0.0188, 0.9334], ["Br", "8f", 0.0828, 0.4808, 0.4554], ["Br", "8f", 0.0927, 0.2975, 0.714], ["Br", "8f", 0.2458, 0.0562, 0.7526]], "relaxed_in": "r²SCAN+rVV10", "starting_structure": "a calculated one from the Materials Project"}, "values": {"r²SCAN_gap_without_the_coupling_eV": 1.5, "r²SCAN_gap_with_the_coupling_eV": 1.47, "valence_top_at": "zone-boundary point k = (1, 0, 0)", "conduction_bottom_at": "Γ", "valence_spin_splitting_meV": 0, "valence_spin_splitting_coefficient_α_eV_Å": 0, "conduction_spin_splitting_meV": 0, "conduction_spin_splitting_coefficient_α_eV_Å": 0}, "measured": ["Measured on CsHgBr3 (trigonal noncentrosymmetric, P32): band gap 3.0 eV (powder, UV-vis diffuse reflectance)."], "ground_state": {"method": "r²SCAN+rVV10", "program": "dft", "energy_above_hull_meV_per_atom": 0, "magnetic_order": "none"}, "notes_on_the_results": {"notes": ["Without the coupling, neither edge is a threefold level that lies clear of the other bands, so no split-off energy is given."]}, "run_times": {"this_property": ["r²SCAN single point (30 atoms, 12 k-points): 27 s on 4 vCPUs (Intel Xeon).", "r²SCAN single point (30 atoms, 45 k-points): 18 s on 16 vCPUs (AMD EPYC).", "r²SCAN single point with band energies, 2 runs (30 atoms, 12 k-points): 26 s (bands at 36 k-points) and 29 s (bands at 41 k-points) on 16 vCPUs (AMD EPYC).", "r²SCAN+SOC single point with band energies (30 atoms, 12 k-points, with a search for the band edges over many further k-points): 44 s on 16 vCPUs (AMD EPYC).", "Together these used 33 vCPU-minutes."]}}